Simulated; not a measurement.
{"material": "Rh(111) on Si-ended La₂SiO₅(010) (X1 oxyorthosilicate structure)", "family": "metal films on oxides and halides", "design": {"metal": "Rh(111)", "substrate": "La2SiO5(010):Si"}, "interface": "Rh(111) on Si-ended La₂SiO₅(010) (X1 oxyorthosilicate structure)", "metal_structure": "fcc", "model": "A clean film on a clean face, at 0 K. It is strained to a common cell with at least six of its atoms to a layer, and never to a smaller one or a multiple of that, even where the two lattices match, so it usually meets the face at many different sites. The work of adhesion is the work to part them, or twice the metal's surface energy if that is less. The contact angle follows from it by the Young–Dupré equation.", "method": "r²SCAN+rVV10 with PAW at 450 eV, in the DFT code. The learned potential PET-MAD searched for the face's reconstruction and the film's placing, and DFT relaxed the lowest that it found, with the ceramic's lower half held and the film's outer layers rigid. There is no dipole correction. Each material's crystal and surface energy, and an insulator's band edges, were calculated once beforehand, and aren't among this design's timed runs.", "check_against_measurements": {"summary": "The work of adhesion was compared with published wetting, mostly read at second hand (Harding 1970, Ogino 1973, Li 1992, Gladkikh 2015, and others). Nearly all is of liquid drops, whose works were divided by 0.78, the median ratio of the liquids' measured tensions to the calculated surface energies. On 46 pairs, changes were 0.73 J/m² off, against 0.84 for predicting none, but changes of substrate alone were no better than predicting none, and Fe, Co and Ni on silica came out about 1 J/m² too low. So the least change is supported only for a change of metal. A single contact angle, fitted to all pairs, does better, at 0.60. Pairs that reacted in the laboratory were left out, though some are allowed here, such as Ti on MgO. The angle was not scored, and the height and the barrier are unchecked. Three pairs that were found later, on Y₂O₃ and BaTiO₃, were missed by 0.4 to 0.6 J/m², and leave those figures nearly as they are. Only 16 of the listed crystals were compared, so the rest are unchecked, as are films of Sb, Bi and compounds.", "properties": {"work of adhesion": {"bar": "missed, with an error in a change of 0.73 J/m² where at most 0.45 was allowed, and 73% of signs right where 80% were needed", "least_change_taken_as_resolved": "0.8 J/m²"}}, "failed": {"a work of adhesion's change between two substrates": "an error in a change of 0.68 J/m², against a bar of 0.45 and 0.60 for predicting no change"}}, "warnings": ["This face's ending names its highest atoms, or an ionic crystal's highest cation, which needn't make up its whole outer plane."], "work_of_adhesion_J_per_m2": 1.15, "work_to_part_J_per_m2": 1.15, "work_to_part_before_sides_relax_J_per_m2": 1.44, "work_to_part_by_PET_MAD_J_per_m2": 0.7, "contact_angle_degrees": 125, "metal_surface_energy_J_per_m2": 2.67, "ceramic_surface_energy_mean_of_both_faces_J_per_m2": 1.41, "first_layer_above_highest_ceramic_atom_angstrom": 1.97, "first_layer_to_nearest_ceramic_atom": {"Rh–La": {"least_angstrom": 3.03, "mean_angstrom": 3.73}, "Rh–O": {"least_angstrom": 2.07, "mean_angstrom": 2.88}, "Rh–Si": {"least_angstrom": 3.14, "mean_angstrom": 3.83}}, "in_the_top_angstrom_of_a_cell_of_the_bare_face": "4 O and 1 Si", "area_angstrom2": 61.9, "film_principal_strains": [0.0053, -0.0088], "angle_as_laid_between_film_shortest_in_plane_bond_and_face_shortest_repeat_degrees": 19.3, "k_mesh": [4, 3, 1], "electron_barrier_with_HSE06_edges_eV": 2.71, "ceramic_HSE06_gap_on_its_mesh_eV": 6.28, "barrier_range_over_the_middle_atoms_eV": 0.52, "barrier_definition": "The bulk's HSE06 conduction edge, lined up on the electrostatic potential at the slab's middle atoms, less the slab's r²SCAN+rVV10 Fermi level. The range is the span of those atoms' line-ups. That span is between single sites of a thin, relaxed slab, and isn't the mean's error. In 173 test designs the innermost atoms alone moved the mean by at most about 0.25 eV.", "bulk_HSE06_and_r2SCAN_edges_seconds_on_16_CPUs": 377, "crystals": ["La₂SiO₅ is indexed in P21/c, with a = 9.288 Å, b = 7.463 Å, c = 7.031 Å, β = 108.5°, as DFT relaxed it. It started from the Materials Project's entry mp-5152, which PET-MAD relaxed first."], "structure_relaxed_by_PET_MAD": {"cell_angstrom": [[7.031, 0.0, 0.0], [-2.953, 8.806, 0.0], [0.0, 0.0, 33.695]], "elements": ["La", "O", "O", "La", "O", "O", "La", "O", "O", "La", "Si", "O", "O", "O", "O", "Si", "La", "O", "O", "La", "O", "O", "La", "O", "O", "La", "Si", "O", "O", "O", "O", "Si", "La", "O", "O", "La", "O", "O", "La", "O", "O", "La", "Si", "O", "O", "O", "O", "Si", "La", "O", "O", "La", "O", "O", "La", "O", "O", "La", "Si", "O", "O", "O", "O", "Si", "Rh", "Rh", "Rh", "Rh", "Rh", "Rh", "Rh", "Rh", "Rh", "Rh", "Rh", "Rh", "Rh", "Rh", "Rh", "Rh", "Rh", "Rh", "Rh", "Rh", "Rh", "Rh", "Rh", "Rh", "Rh", "Rh", "Rh", "Rh", "Rh", "Rh", "Rh", "Rh", "Rh", "Rh", "Rh", "Rh", "Rh", "Rh", "Rh", "Rh"], "positions_angstrom": [[0.23, 4.058, 5.5], [2.552, 3.244, 5.532], [-1.67, 5.214, 5.526], [2.354, 1.111, 5.811], [1.194, 8.275, 6.487], [0.144, 1.628, 5.527], [5.957, 1.136, 7.429], [1.504, 5.578, 7.096], [-0.82, 3.433, 7.473], [3.935, 4.529, 7.015], [1.456, 7.134, 7.601], [3.751, 1.999, 7.805], [1.385, 1.006, 8.055], [2.86, 7.541, 8.376], [0.318, 7.122, 8.813], [2.566, 1.809, 8.922], [0.106, 4.657, 9.191], [4.874, 5.478, 9.228], [2.184, 3.332, 9.354], [-1.948, 7.829, 9.542], [6.316, 0.836, 10.131], [2.873, 0.88, 10.206], [1.556, 7.848, 10.911], [-1.085, 3.371, 11.02], [1.389, 5.478, 11.103], [3.622, 4.504, 10.999], [6.129, 1.794, 11.424], [3.756, 7.014, 11.508], [-0.803, 7.628, 11.762], [4.873, 1.211, 12.289], [0.327, 1.808, 12.521], [-2.058, 7.032, 12.609], [0.479, 4.355, 12.998], [2.73, 3.421, 12.979], [5.172, 5.48, 13.048], [2.553, 1.033, 13.052], [1.095, 7.957, 13.994], [-2.366, 7.964, 13.876], [6.06, 1.149, 14.705], [1.837, 5.513, 14.843], [-0.764, 3.522, 14.791], [3.979, 4.236, 14.877], [1.501, 7.06, 15.268], [3.841, 1.783, 15.29], [1.377, 1.247, 15.247], [2.704, 7.809, 16.106], [0.314, 6.87, 16.392], [2.528, 1.75, 16.253], [0.262, 4.447, 16.944], [4.89, 5.24, 16.875], [2.457, 3.235, 16.865], [-1.919, 7.493, 16.243], [-0.543, 2.03, 17.206], [2.512, 0.627, 17.445], [1.972, 7.759, 18.677], [-0.833, 3.72, 19.157], [1.962, 5.509, 18.393], [3.727, 4.244, 18.848], [-0.58, 2.148, 18.813], [4.523, 8.13, 18.438], [-0.121, 8.468, 19.688], [5.319, 1.208, 19.464], [0.99, 1.757, 19.341], [1.642, 0.322, 18.857], [6.46, 6.275, 21.705], [3.948, 5.419, 21.668], [8.487, 4.555, 21.689], [4.446, 8.007, 21.69], [9.01, 7.132, 21.727], [5.009, 10.706, 21.656], [2.473, 9.82, 21.578], [6.988, 8.896, 21.712], [3.014, 12.493, 21.571], [7.51, 11.6, 21.703], [7.982, 5.983, 23.87], [5.481, 5.094, 23.83], [9.984, 4.219, 23.852], [5.988, 7.749, 23.863], [3.474, 6.873, 23.88], [6.516, 10.374, 23.837], [3.982, 9.518, 23.81], [8.518, 8.655, 23.83], [4.523, 12.139, 23.824], [2.016, 11.282, 23.816], [9.502, 5.696, 26.008], [6.985, 4.815, 26.008], [4.468, 3.935, 26.008], [7.505, 7.457, 26.008], [4.988, 6.576, 26.008], [8.026, 10.099, 26.008], [5.508, 9.218, 26.008], [2.991, 8.338, 26.008], [6.029, 11.86, 26.008], [3.512, 10.979, 26.008], [6.493, 6.283, 28.195], [3.976, 5.402, 28.195], [8.49, 4.522, 28.195], [4.496, 8.044, 28.195], [9.01, 7.164, 28.195], [5.016, 10.686, 28.195], [2.499, 9.805, 28.195], [7.013, 8.925, 28.195], [3.02, 12.447, 28.195], [7.534, 11.566, 28.195]]}, "structure_relaxed_by_DFT": {"cell_angstrom": [[7.031, 0.0, 0.0], [-2.953, 8.806, 0.0], [0.0, 0.0, 33.695]], "elements": ["La", "O", "O", "La", "O", "O", "La", "O", "O", "La", "Si", "O", "O", "O", "O", "Si", "La", "O", "O", "La", "O", "O", "La", "O", "O", "La", "Si", "O", "O", "O", "O", "Si", "La", "O", "O", "La", "O", "O", "La", "O", "O", "La", "Si", "O", "O", "O", "O", "Si", "La", "O", "O", "La", "O", "O", "La", "O", "O", "La", "Si", "O", "O", "O", "O", "Si", "Rh", "Rh", "Rh", "Rh", "Rh", "Rh", "Rh", "Rh", "Rh", "Rh", "Rh", "Rh", "Rh", "Rh", "Rh", "Rh", "Rh", "Rh", "Rh", "Rh", "Rh", "Rh", "Rh", "Rh", "Rh", "Rh", "Rh", "Rh", "Rh", "Rh", "Rh", "Rh", "Rh", "Rh", "Rh", "Rh", "Rh", "Rh", "Rh", "Rh"], "positions_angstrom": [[0.23, 4.058, 5.5], [2.552, 3.244, 5.532], [-1.67, 5.214, 5.526], [2.354, 1.111, 5.811], [1.194, 8.275, 6.487], [0.144, 1.628, 5.527], [5.957, 1.136, 7.429], [1.504, 5.578, 7.096], [-0.82, 3.433, 7.473], [3.935, 4.529, 7.015], [1.456, 7.134, 7.601], [3.751, 1.999, 7.805], [1.385, 1.006, 8.055], [2.86, 7.541, 8.376], [0.318, 7.122, 8.813], [2.566, 1.809, 8.922], [0.106, 4.657, 9.191], [4.874, 5.478, 9.228], [2.184, 3.332, 9.354], [-1.948, 7.829, 9.542], [6.316, 0.836, 10.131], [2.873, 0.88, 10.206], [1.556, 7.848, 10.911], [-1.085, 3.371, 11.02], [1.389, 5.478, 11.103], [3.622, 4.504, 10.999], [6.129, 1.794, 11.424], [3.756, 7.014, 11.508], [-0.803, 7.628, 11.762], [4.873, 1.211, 12.289], [0.327, 1.808, 12.521], [-2.058, 7.032, 12.609], [0.471, 4.347, 12.986], [2.733, 3.419, 12.961], [5.169, 5.484, 13.068], [2.545, 1.026, 13.052], [1.102, 7.934, 13.917], [-2.346, 7.988, 13.866], [6.054, 1.149, 14.68], [1.832, 5.489, 14.811], [-0.768, 3.529, 14.793], [3.972, 4.217, 14.876], [1.494, 7.046, 15.2], [3.83, 1.765, 15.291], [1.363, 1.244, 15.252], [2.696, 7.806, 16.037], [0.309, 6.877, 16.33], [2.518, 1.738, 16.258], [0.248, 4.448, 16.945], [4.903, 5.253, 16.847], [2.443, 3.224, 16.874], [-1.918, 7.492, 16.207], [-0.592, 2.006, 17.184], [2.507, 0.605, 17.449], [1.887, 7.805, 18.53], [-0.856, 3.682, 19.16], [1.923, 5.546, 18.33], [3.718, 4.326, 18.818], [-0.62, 2.114, 18.787], [4.48, 8.103, 18.393], [-0.177, 8.419, 19.667], [5.296, 1.168, 19.457], [0.94, 1.715, 19.331], [1.594, 0.288, 18.839], [6.487, 6.262, 21.675], [3.966, 5.411, 21.639], [8.5, 4.542, 21.648], [4.473, 7.995, 21.679], [9.03, 7.126, 21.677], [5.029, 10.686, 21.627], [2.481, 9.803, 21.58], [7.002, 8.876, 21.677], [3.033, 12.478, 21.531], [7.524, 11.579, 21.673], [8.001, 5.978, 23.838], [5.494, 5.086, 23.8], [10.002, 4.212, 23.825], [6.004, 7.744, 23.834], [3.492, 6.864, 23.859], [6.532, 10.374, 23.804], [4.006, 9.51, 23.784], [8.536, 8.632, 23.799], [4.538, 12.141, 23.788], [2.03, 11.272, 23.784], [9.52, 5.691, 25.967], [7.003, 4.811, 25.967], [4.486, 3.93, 25.967], [7.523, 7.453, 25.967], [5.006, 6.572, 25.967], [8.044, 10.094, 25.967], [5.526, 9.214, 25.967], [3.009, 8.333, 25.967], [6.047, 11.856, 25.967], [3.53, 10.975, 25.967], [6.511, 6.278, 28.154], [3.993, 5.398, 28.154], [8.507, 4.517, 28.154], [4.514, 8.04, 28.154], [9.028, 7.159, 28.154], [5.034, 10.682, 28.154], [2.517, 9.801, 28.154], [7.031, 8.92, 28.154], [3.038, 12.443, 28.154], [7.552, 11.562, 28.154]]}, "run_times": ["search of a film's placings with PET-MAD (104 atoms): 84 s on 16 vCPUs (AMD EPYC).", "r²SCAN+rVV10 relaxation of a slab, 5 runs (40 to 104 atoms): 30 to 469 s each on 16 vCPUs (AMD EPYC, Intel Xeon).", "r²SCAN+rVV10 levels of a slab (104 atoms): 109 s on 16 vCPUs (AMD EPYC)."]}